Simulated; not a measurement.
{"formula": "CaMgMnCl6", "space_group": "P4_2nm", "property": "orbital make-up of the electronic states", "method": {"name": "r²SCAN+U (U = 1.7 eV on Mn), with Löwdin's projections of the states", "program": "our DFT code", "known_error": "In our tests on eleven compounds of Cr to Ni, VASP's U, which acts on other orbitals than our DFT code's, gave the d states 1 to 9 points more of the valence edge, in one made the lowest empty state another band's, and moved the d states' centre up by up to 0.4 eV and the anion's p down by up to 0.6 in the five where those were compared, while another choice of orbitals often changes a share by 10 to 60% of itself."}, "notes": ["Our DFT code projects the states on free atoms' orbitals, made orthogonal by Löwdin's method, and our own script averages over energy, so counts and shares are approximate.", "A shell's centre is the mean energy of the middle 80% of its filled states, over all its element's atoms, and its marks are the means around their 10% and 90% points. Its count includes its share of the bonds, so a formally empty shell has one too.", "Energies are from the valence-band top, and states are counted down to −12 eV, or −17 for Cl 3p. A shell may have gaps between its marks, so its centre is a mean and needn't be a level. Weight in a distant band can pull a mark far out, and the centre too.", "The U lowers the filled states of the shell that it acts on and raises the empty ones, so these figures depend on its size.", "The shares of the highest filled and the lowest empty state are means over any states that are degenerate with them. Those within 0.3 eV can differ, since a flatter band nearby can outweigh that state.", "The rest of the states lies in shells that aren't named, such as most elements' outer s, or in no orbital, as between the atoms. Most metals' empty p shells aren't projected on, so their neighbours' counts and shares take in part of that weight.", "The empty d shell of Ca is projected on for the shares, and not for the counts.", "The d shell of Ca is wide enough to take in part of the neighbours' states, so its weight in the filled states can be too high.", "The remaining notes are on the crystal's structure and ground state.", "In our tests on five chlorides and bromides, the gap in r²SCAN with a U was up to 1.5 eV too narrow.", "r²SCAN+U can choose the wrong magnetic order, or give one to a crystal that really has none."], "values": {"filled_shells": {"Mn 3d": {"electrons_per_atom": 5.2, "centre_eV": -2.48, "lower_mark_eV": -3.7, "upper_mark_eV": -0.4}, "Cl 3p": {"electrons_per_atom": 5.7, "centre_eV": -1.85, "lower_mark_eV": -3.4, "upper_mark_eV": -0.7}}, "shares_within_0.3_eV_of_the_valence_band_top_percent": {"Cl 3p": 64, "Mn 3d": 32, "Ca 3d": 1, "the rest": 2}, "shares_within_0.3_eV_of_the_conduction_band_bottom_percent": {"Mn 3d": 88, "Ca 3d": 3, "Cl 3p": 2, "the rest": 7}, "shares_of_the_highest_filled_state_percent": {"Cl 3p": 66, "Mn 3d": 32, "Ca 3d": 1, "the rest": 2}, "shares_of_the_lowest_empty_state_percent": {"Mn 3d": 78, "Ca 3d": 9, "Cl 3p": 1, "the rest": 12}}, "structure": {"cell": {"a": 6.135, "c": 11.627}, "sites": [["Ca", "2a", 0, 0, 0], ["Mg", "2a", 0, 0, 0.333], ["Mn", "2a", 0, 0, 0.6676], ["Cl", "4c", 0.186, 0.186, 0.4981], ["Cl", "4c", 0.202, 0.202, 0.1783], ["Cl", "4c", 0.2058, 0.2058, 0.8239]], "relaxed_in": "r²SCAN+U (U = 1.7 eV on Mn)", "starting_structure": "a calculated one from the Alexandria database"}, "ground_state": {"method": "r²SCAN+U", "program": "our DFT code", "energy_above_hull_meV_per_atom": 27, "magnetic_order": "antiferromagnetic"}, "run_times": {"this_property": ["Our DFT code, r²SCAN+U single point with density of states, 2 runs (36 atoms, 36 k-points, 225-point k-mesh for the density of states, spin-polarised): 13 to 14 min each on 16 vCPUs (Intel Xeon).", "Of these, the runs added for the analysis of the shells (methods run: r²SCAN+U) used 3.8 vCPU-hours.", "Of these, the runs added for the analysis of the band edges (methods run: r²SCAN+U) used 3.4 vCPU-hours.", "A calculation may also rest on runs that weren't added for it."]}}